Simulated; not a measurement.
{"formula": "Mg3Ir2Ga", "space_group": "Fd-3m", "property": "Mössbauer parameters", "of": {"nucleus": "193Ir"}, "method": {"name": "r²SCAN", "program": "dft", "known_error": "These runs use's own PAW data, which differ from the ground state's."}, "notes": ["Spin–orbit coupling is left out, which can move the gradients at and beside Ir. In our tests it moved some heavy elements' by next to nothing, and Bi's in Bi₂Se₃ by over half."], "values": {"sites": {"Ir": {"isomer_shift_mm_per_s": 0.12, "quadrupole_splitting_mm_per_s": -2.57, "Vzz_1e21_V_per_m2": -16.7, "asymmetry": 0, "Vzz_axis": "along ⟨111⟩"}}}, "structure": {"origin_choice": 2, "cell": {"a": 11.727}, "sites": [["Mg", "48f", 0.4245, 0.125, 0.125], ["Ir", "32e", 0.2135, 0.2135, 0.2135], ["Ga", "16c", 0, 0, 0]], "relaxed_in": "r²SCAN", "starting_structure": "a guess, made by putting other elements into another crystal's structure, and relaxing or resizing it with learned potentials"}, "ground_state": {"method": "r²SCAN", "program": "dft", "energy_above_hull_meV_per_atom": 0, "magnetic_order": "none"}, "notes_on_the_results": {"notes": ["The parameters are for atoms at rest. Velocities are for the γ ray of 73 keV. The splitting has the sign of eQVzz, for the ground level's tabulated quadrupole moment Q of +751 mb (Stone, IAEA, INDC(NDS)-0833, 2021).", "By Löwdin's projections in the DFT code, Ir's d orbitals hold 8.48 electrons, and dxy + dx²−y² − (dxz + dyz)/2 − dz² is +0.06, with z along the axis of Vzz. These counts move charge from anions to cations, so they compare only between sites with like neighbours, and to about 0.03 electron. A positive imbalance makes Vzz more positive, but uneven p orbitals, which aren't counted, often outweigh it.", "The isomer shift is against Ir metal, from the density at the nucleus by a straight line that is fitted to the measured shifts of 7 sites. So few sites make the known error itself unsure, and five of them are complex ions, which we calculated in salts of our own choice."]}, "run_times": {"this_property": ["r²SCAN single point with electric field gradients (24 atoms, 8×8×8 k-mesh): 2.2 min on 4 vCPUs (Intel Xeon).", "r²SCAN single point with electric field gradients on a coarser k-mesh as a check (24 atoms, 6×6×6 k-mesh): 28 s on 4 vCPUs (Intel Xeon).", "r²SCAN single point (24 atoms, 6×6×6 k-mesh): 33 s on 4 vCPUs (AMD EPYC).", "Together these used 13 vCPU-minutes."]}}